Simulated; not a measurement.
{"formula": "V6ZnGa2", "space_group": "P-1", "property": "Bader charges", "method": {"name": "r²SCAN, with Bader's analysis of the density", "program": "our DFT code", "known_error": "In our tests on over 100 crystals, our DFT code's and VASP's mean charges of an element differed by 0.01 e in the median, and by about 0.3 e at most, in perchlorates, where our DFT code's match a calculation with all the electrons."}, "notes": ["Sites are numbered by element in the order of the structure's list, and are given only where an element's atoms differ by 0.05 e or more.", "A Bader charge is not an oxidation state: in a salt it's usually smaller, and in an alloy it also counts how the atoms share the space.", "Our own script averages the atoms' charges, and gives any maximum of the density on a bond between two like atoms of a non-metal or metalloid to those atoms.", "Electrons between the atoms, as in an electride, count as an atom's unless the density has a maximum there.", "The remaining notes are on the crystal's structure and ground state.", "r²SCAN can give a metal moments that are too large, or that the real one lacks, and can choose the wrong order."], "structure": {"cell": {"a": 2.594, "b": 6.685, "c": 7.42, "alpha": 102.56, "beta": 92.06, "gamma": 93.41}, "sites": [["V", "2i", 0.2512, 0.6547, 0.1059], ["V", "2i", 0.4008, 0.9975, 0.6728], ["V", "2i", 0.449, 0.3439, 0.2323], ["Zn", "1a", 0, 0, 0], ["Ga", "2i", 0.05, 0.3126, 0.5577]], "relaxed_in": "r²SCAN", "starting_structure": "a calculated one from the Alexandria database"}, "values": {"mean_charges_e": {"V": 0.36, "Zn": -0.66, "Ga": -0.75}, "charges_of_unlike_sites_e": {"V1": 0.26, "V2": 0.42, "V3": 0.39}, "mean_basin_volumes_Å3": {"V": 12.7, "Zn": 15.8, "Ga": 16.6}}, "ground_state": {"method": "r²SCAN", "program": "our DFT code", "energy_above_hull_meV_per_atom": 118, "magnetic_order": "antiferromagnetic"}, "run_times": {"this_property": ["Our DFT code, r²SCAN single point with Bader charges (18 atoms, 480 k-points, spin-polarised): 2.6 min on 16 vCPUs (AMD EPYC)."]}}